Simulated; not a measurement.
{"formula": "AgW2O2Br6", "space_group": "Cm", "property": "band gap", "method": {"name": "HSE06, without phonons or spin–orbit coupling", "program": "dft", "known_error": "In our tests HSE06 left no gap in two magnets that are measured to have one of about 1 eV or more."}, "notes": ["The calculation keeps the crystal's symmetry, so it could miss a gap that needs orbitals or charges to order, or atoms to pair.", "Spin–orbit coupling, which is left out, can open a gap in a partly filled 4d or 5d shell.", "An atomic sphere holds only a third to three quarters of a 4d or 5d ion's spin.", "The remaining notes are on the crystal's structure and ground state.", "The magnetic orders were compared without spin–orbit coupling, which is strong on W, and can change which is lowest.", "r²SCAN+U+rVV10 can choose the wrong magnetic order, or give one to a crystal that really has none."], "caution": "The crystal's structure or ground state is in some doubt; see the notes after the results.", "structure": {"cell": {"a": 13.259, "b": 3.778, "c": 11.41, "beta": 110.73}, "sites": [["Ag", "2a", 0, 0, 0], ["W", "2a", 0.1695, 0, 0.3619], ["W", "2a", 0.3548, 0, 0.7102], ["O", "2a", 0.676, 0, 0.3689], ["O", "2a", 0.8523, 0, 0.7069], ["Br", "2a", 0.1455, 0, 0.5818], ["Br", "2a", 0.2065, 0, 0.1592], ["Br", "2a", 0.3271, 0, 0.9214], ["Br", "2a", 0.3783, 0, 0.4909], ["Br", "2a", 0.5572, 0, 0.8265], ["Br", "2a", 0.9716, 0, 0.2509]], "relaxed_in": "r²SCAN+U+rVV10 (U = 3 eV on W)", "starting_structure": "a calculated one from the Alexandria database"}, "values": {"band_gap_eV": 0.0, "sizes_of_the_largest_moments_within_atomic_spheres_μB": {"W": 0.65, "O": 0.1}}, "ground_state": {"method": "r²SCAN+U+rVV10", "program": "dft", "energy_above_hull_meV_per_atom": 15, "band_gap_eV": 0.0, "band_gap_with_spin_orbit_eV": 0.0, "magnetic_order": "antiferromagnetic", "kind_of_order_is_decided_in_this_method": false}, "notes_on_the_results": {"notes": ["The remaining notes are on the crystal's structure and ground state.", "The crystal's relaxation moved far from the starting structure.", "The magnetic order is undecided, since the lowest states are too close to rank with confidence.", "The ground state's Fermi level lies about 0.6 eV above a gap of about 0.4 eV, with 2 electrons between them for every 22 atoms.", "A U works against bonds between atoms of Mo or W, and favours moments in their place. In this crystal, atoms of Mo or W have moments, and their polyhedra share edges or faces. Not all such neighbours really bond. But if these do, their moments, their couplings and the gap may be false, and a form with shorter bonds may be more stable. An oxide may also seem much more stable than it is: of 36 with such moments, the U lowered the energy above the hull in 28, and by over 100 meV per atom in 11.", "The crystal comes out as a metal with its U, which suits insulators: a U favours moments, and an order of charges or orbitals that would open a gap can be missed."]}, "run_times": {"this_property": ["HSE06 single point with band energies, 2 runs (22 atoms, 40 k-points, bands at 7 k-points, spin-polarised): 75 s each on 32 vCPUs (AMD EPYC).", "PBEsol+U single point, 3 runs (22 atoms, 12 k-points, spin-polarised): 9 to 12 s each on 4 vCPUs (AMD EPYC), summing to 30 s.", "PBEsol+U search for the lowest filling of the orbitals (22 atoms, 12 k-points, spin-polarised, light settings): 79 s on 4 vCPUs (AMD EPYC).", "Together these used 87 vCPU-minutes."]}}